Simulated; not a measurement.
{"property": "how strain changes a hop's barrier", "host": "zinc-blende GaAs", "formula": "GaAs", "defect": "an interstitial Mn", "symbol": "Mn_i", "method": "Plane-wave PAW DFT, in a supercell of 256 sites with one k-point away from Γ, Gaussian smearing of 0.01 eV and no symmetry, at 0 K and without vibrations, dispersion or spin–orbit coupling. The starts are the lowest form and the highest saddle of the lowest path for long-range travel that a search with elastic bands had found in r²SCAN, without strain and with an older build. r²SCAN relaxed the atoms to 0.005 eV/Å without strain, and to 0.01 at each strain of the series. The saddle, to twice those forces, came from a minimum-mode search that tested its curvature and order once but not its ends, and was mostly followed by relaxations across that mode and our own Newton steps along it. HSE06 and PBEsol each moved the atoms again, without strain. Each method has its own lattice and elastic constants, and its cutoff's middle is 570 eV in r²SCAN, 390 eV in HSE06 and 390 eV in PBEsol. Each relaxed cell was searched for lower electronic states, with an open shell's net spin held. A strained one starts from the unstrained structure and magnetic order, so another form may come lower under strain. Dipoles come from the stress less the perfect supercell's, averaged over the defect's own symmetry. Charged formation energies have Kumagai and Oba's correction, with r²SCAN's static permittivity and its slope in the strain. Their dipoles take the band edge's own slope, in place of the program's estimated offset. A barrier is a plain difference of energies.", "known_error": "This kind missed its check against measurements. The main methods missed five measured migration volumes, all small, by 93% of their mean size on average. Only one was in a host with a gap, germanium, where r²SCAN has the right sign but over twice the size. No saddle's anisotropy was checked. A migration volume can depend on the supercell's size, mostly in oxides and Ge. In r²SCAN a larger supercell changed 13 of 77 migration volumes by over 10% and 0.5 Å³, with a median of 19% among those. Ten of them were among the 32 in oxides, and two among the five in Ge.", "definitions": "Strain and stress are positive in tension. The conventional cell's a lies along x and its b in the plane of x and y, and tensors are listed as xx, yy, zz, yz, xz and xy. The elastic dipole is minus the formation energy's slope in the strain, with the atoms' chemical potentials fixed. The relaxation volume is that energy's slope in the pressure, where 1 Å³ is 6.24 meV/GPa. It's the crystal's change of volume at a fixed number of sites. An atom's listed neighbours are only its nearest, and may leave out bonds that are over about a tenth longer. A charged defect's values depend on where its electrons go, and have the Fermi level tied to the valence band's top unless they name the conduction band. Where a strain splits either edge, dipoles and slopes take its mean. The barrier is the saddle's energy over the lowest form's, which needn't lie beside it, and leaves out the defect's formation. The migration dipole is the saddle's less the mean over the lowest form's orientations, and a positive migration volume means that pressure raises the barrier. Under biaxial strain the crystal is a film on the named plane with a free face, and under uniaxial stress a bar along the named direction with free sides, both by linear elasticity. Slopes are for the printed orientation under each equivalent plane or direction. The series takes at each sign the one that lowers the energy most, as if the defect could turn, and does so for the form and the saddle separately, so it gives the easiest copy of this hop, which needn't be enough for long-range travel. The barrier's slopes hold only while a strain splits the lowest form's orientations by less than kT.", "notes": ["This charge needn't be the stable one at a given Fermi level."], "host_crystal": {"space_group": "F-43m", "a_b_c_Å": {"r²SCAN": [5.668, 5.668, 5.668], "HSE06": [5.684, 5.684, 5.684], "PBEsol": [5.659, 5.659, 5.659]}, "volume_per_atom_Å3": {"r²SCAN": 22.76, "HSE06": 22.95, "PBEsol": 22.66}, "bulk_modulus_GPa": {"r²SCAN": 72, "HSE06": 72, "PBEsol": 69}, "elastic_constants_in_r²SCAN_GPa": {"C11": 117, "C12": 50, "C44": 60}, "band_gap_eV": {"r²SCAN": 0.96, "HSE06": 1.28, "PBEsol": 0.43}, "gap_under_pressure_meV_per_GPa": {"r²SCAN": 110.7, "HSE06": 117.0, "PBEsol": 107.0}}, "lowest_form": {"charge": 2, "net_spin_μB": 5, "structure_in_r²SCAN": {"point_group_within_0.04_Å": "-43m", "in_words": "One Mn lies between the sites, with 4 As at 2.52 Å and 6 Ga at 2.94 Å. The largest moments, in μB, are 4.07 on Mn, 0.11 on As, 0.11 on As and 0.11 on As.", "nearest_atoms_Å": ["Mn 0.00 0.00 0.00", "As -1.46 -1.45 1.45", "As 1.45 1.46 1.45", "As 1.45 -1.46 -1.46", "As -1.45 1.45 -1.46", "Ga 0.00 0.00 2.94", "Ga 2.94 0.00 0.00", "Ga 0.00 2.94 0.00", "Ga 0.00 0.00 -2.94", "Ga 0.00 -2.94 0.00", "Ga -2.94 0.00 0.00"]}, "Bader_charges_and_volumes_in_r²SCAN": "Mn +0.92 e and 12.8 Å³; the perfect host's As -0.77 e and 28.9 Å³; the perfect host's Ga +0.77 e and 16.7 Å³", "elastic_dipole_eV": {"r²SCAN": [8.3, 8.3, 8.3, 0.0, 0.0, 0.0], "HSE06": [8.7, 8.7, 8.7, 0.0, 0.0, 0.0], "PBEsol": [6.9, 6.9, 6.9, 0.0, 0.0, 0.0]}, "relaxation_volume_Å3": {"r²SCAN": 18.5, "HSE06": 19.3, "PBEsol": 16.0}, "relaxation_volume_with_the_Fermi_level_at_the_conduction_band_Å3": {"r²SCAN": 53.9, "HSE06": 56.8, "PBEsol": 50.2}}, "saddle": {"charge": 2, "net_spin_μB": 5, "structure_in_r²SCAN": {"point_group_within_0.04_Å": "3m", "in_words": "One Mn lies between the sites, with 3 As at 2.46 Å and 3 Ga at 2.58 Å. The largest moments, in μB, are 4.05 on Mn, 0.13 on As, 0.13 on As and 0.13 on As.", "nearest_atoms_Å": ["Mn 0.00 0.00 0.00", "As -2.22 -0.74 0.74", "As 0.74 2.22 0.74", "As 0.74 -0.74 -2.22", "Ga 2.34 0.77 -0.77", "Ga -0.77 -2.34 -0.77", "Ga -0.77 0.77 2.34"]}, "Bader_charges_and_volumes_in_r²SCAN": "Mn +0.85 e and 13.6 Å³", "elastic_dipole_eV": {"r²SCAN": [10.0, 10.0, 10.0, 0.7, -0.7, 0.7], "HSE06": [10.3, 10.3, 10.3, 1.0, -1.0, 1.0], "PBEsol": [8.7, 8.7, 8.7, 0.3, -0.3, 0.3]}, "relaxation_volume_Å3": {"r²SCAN": 22.2, "HSE06": 22.9, "PBEsol": 20.1}, "relaxation_volume_with_the_Fermi_level_at_the_conduction_band_Å3": {"r²SCAN": 57.7, "HSE06": 60.4, "PBEsol": 54.3}}, "hop": {"largest_moves_between_its_ends": "Mn by (1.4, -1.4, 1.4) Å", "barrier_eV": {"r²SCAN": 0.7, "HSE06": 0.76, "PBEsol": 0.67}, "migration_dipole_eV": {"r²SCAN": [1.7, 1.7, 1.7, 0.7, -0.7, 0.7], "HSE06": [1.6, 1.6, 1.6, 1.0, -1.0, 1.0], "PBEsol": [1.8, 1.8, 1.8, 0.3, -0.3, 0.3]}, "migration_volume_Å3": {"r²SCAN": 3.7, "HSE06": 3.6, "PBEsol": 4.1}, "slopes_of_the_barrier": {"meV_per_%_of_biaxial_strain": {"(0 0 1), (0 1 0), (1 0 0)": {"r²SCAN": -19, "HSE06": -18, "PBEsol": -20}}, "meV_per_%_of_strain_under_uniaxial_stress": {"[1 1 0], [1 0 -1], [0 1 1]": {"r²SCAN": -17, "HSE06": -20, "PBEsol": -13}, "[1 -1 0], [0 1 -1], [1 0 1]": {"r²SCAN": -2, "HSE06": 1, "PBEsol": -6}}}, "classical_rates_with_an_assumed_prefactor_of_1e13_per_s": {"at_400_°C": {"log10_of_hops_per_s": {"r²SCAN": 7.7, "HSE06": 7.3, "PBEsol": 8.0}, "factor_at_1_GPa_of_pressure": {"r²SCAN": 0.67, "HSE06": 0.68, "PBEsol": 0.64}, "range_of_the_methods_in_decades": 0.7}}}, "agreement_of_the_methods": "Each of the defect's volumes and slopes has 3 methods. Of the 7 that aren't close to zero, they agree on every sign, and their range is a median 12% of the largest size.", "series_in_r²SCAN": {"hydrostatic_pressure": {"volume_change_%": [-1.5, 0.0, 1.5], "pressure_GPa": [1.13, 0.0, -1.05], "lowest_form": {"mean_distance_from_Mn_to_its_4_nearest_As_Å": [2.51, 2.519, 2.528]}, "saddle": {"mean_distance_from_Mn_to_its_3_nearest_As_Å": [2.451, 2.459, 2.468]}, "barrier_eV": [0.73, 0.704, 0.679]}, "biaxial_strain_on_(0 0 1)_unless_another_is_named": {"strain_%": [-2.0, -1.0, 0.0, 1.0, 2.0], "stress_GPa": [-2.68, -1.29, 0.0, 1.2, 2.31], "volume_change_per_unit_strain": 1.15, "lowest_form": {"mean_distance_from_Mn_to_its_4_nearest_As_Å": [2.506, 2.512, 2.519, 2.526, 2.533]}, "saddle": {"mean_distance_from_Mn_to_its_3_nearest_As_Å": [2.444, 2.453, 2.459, 2.466, 2.472]}, "barrier_eV": [0.74, 0.723, 0.704, 0.684, 0.663]}, "uniaxial_stress_along_[1 1 0]_unless_another_is_named": {"strain_%": [-1.0, 0.0, 1.0], "stress_GPa": [-1.26, 0.0, 1.19], "volume_change_per_unit_strain": 0.56, "lowest_form": {"mean_distance_from_Mn_to_its_4_nearest_As_Å": [2.516, 2.519, 2.523]}, "saddle": {"direction": ["[1 -1 0]", null, "[1 1 0]"], "mean_distance_from_Mn_to_its_3_nearest_As_Å": [2.458, 2.459, 2.465]}, "barrier_eV": [0.705, 0.704, 0.688]}}, "run_times": ["r²SCAN relaxation and search for lower states of the perfect supercell, in the DFT code (256 atoms): 332 s on 32 vCPUs (AMD EPYC).", "r²SCAN relaxation and search for lower states, in the DFT code (257 atoms): 591 s on 32 vCPUs (AMD EPYC).", "r²SCAN relaxations and searches for lower states under strain of the perfect supercell, in the DFT code, 4 runs (256 atoms): 586 to 1,161 s each on 32 vCPUs (AMD EPYC).", "r²SCAN relaxations and searches for lower states under strain, in the DFT code (257 atoms): 7,508 s on 32 vCPUs (Intel Xeon).", "r²SCAN saddle search and search for lower states, in the DFT code (257 atoms): 3,017 s on 32 vCPUs (AMD EPYC).", "r²SCAN saddle searches and searches for lower states under strain, in the DFT code (257 atoms): 5,056 s on 32 vCPUs (AMD EPYC).", "HSE06 relaxation and search for lower states of the perfect supercell, in the DFT code (256 atoms): 90 s on one H200.", "HSE06 relaxation and search for lower states, in the DFT code (257 atoms): 87 s on one H200.", "HSE06 saddle search and search for lower states, in the DFT code (257 atoms): 114 s on one H200.", "PBEsol relaxation and search for lower states of the perfect supercell, in the DFT code (256 atoms): 171 s on 32 vCPUs (AMD EPYC).", "PBEsol relaxation and search for lower states, in the DFT code (257 atoms): 279 s on 32 vCPUs (AMD EPYC).", "PBEsol saddle search and search for lower states, in the DFT code (257 atoms): 415 s on 32 vCPUs (Intel Xeon)."]}